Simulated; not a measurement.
{"formula": "NbSbF10", "space_group": "P-1", "property": "Seebeck coefficient against doping and temperature", "of": {"carriers": "electrons"}, "method": {"name": "Boltzmann equation at a constant relaxation time, on HSE06's bands with spin–orbit coupling, as our own script fitted them to its levels and r²SCAN's", "program": "The DFT code and BoltzTraP2 26.3.1", "known_error": "In our only tests with gaps over 1 eV in r²SCAN, on three oxides and TiCoSb, whose gaps reach 2.2 eV, it fell short of all 14 measured coefficients, typically by a third. Our checks add no k-points between the lines that a note describes, so a value can occasionally be off by several times what they show, above all where many bands cross near an edge, as in a supercell."}, "notes": ["Each mass is that of one parabolic band with as many electrons and the same conductivity or Seebeck coefficient.", "The values without an axis are for grains of all orientations side by side. In so low a symmetry the axes are the conductivity's principal ones, which are found anew at each doping and temperature.", "While one sign of carrier conducts, the coefficient depends on how the relaxation time changes with energy, and not on its length. The second set of values has scattering in proportion to the density of states, which in doped crystals missed measurements by more, nearly always falling short, and sometimes had the wrong sign.", "The highest power factor is sought among the dopings of 10¹⁷ to 10²¹ per cm³ that give the coefficient the carriers' own sign, and leave the Fermi level within 0.5 eV of the gap.", "Doping only moves the Fermi level in the static crystal's bands, which is crude at 10²¹ per cm³. Phonon drag and polarons are left out, and whether the crystal can be so doped or so heated isn't calculated.", "The remaining notes are on the crystal's structure and ground state.", "The gap of a halide in r²SCAN+rVV10 is typically 25 to 35% too narrow, by our tests."], "caution": "Some of these results are doubtful; see the notes after them.", "values": {"net_doping_per_cm3": [1e+18, 1e+19, 1e+20, 1e+21], "seebeck_coefficient_microvolt_per_K": {"300 K": [-759, -561, -362, -165], "600 K": [-789, -590, -392, -188], "900 K": [-798, -599, -400, -196]}, "seebeck_coefficient_with_scattering_by_density_of_states_microvolt_per_K": {"300 K": [-704, -506, -308, -114], "600 K": [-762, -563, -364, -162], "900 K": [-781, -583, -384, -180]}, "seebeck_coefficient_by_axis_microvolt_per_K": {"best conducting": {"300 K": [-770, -571, -373, -174], "600 K": [-793, -595, -396, -192], "900 K": [-800, -601, -402, -198]}, "second": {"300 K": [-737, -538, -340, -143], "600 K": [-778, -579, -380, -177], "900 K": [-790, -592, -393, -188]}, "third": {"300 K": [-707, -508, -310, -113], "600 K": [-761, -562, -363, -160], "900 K": [-788, -590, -391, -189]}}, "conductivity_over_relaxation_time_1e18_per_ohm_m_s": {"300 K": [0.001, 0.01, 0.1, 0.85], "600 K": [0.00049, 0.0049, 0.048, 0.43], "900 K": [0.00031, 0.0031, 0.031, 0.28]}, "conductivity_over_relaxation_time_by_axis_1e18_per_ohm_m_s": {"best conducting": {"300 K": [0.0023, 0.023, 0.22, 2.0], "600 K": [0.0011, 0.011, 0.11, 1.0], "900 K": [0.00075, 0.0074, 0.074, 0.67]}, "second": {"300 K": [0.00061, 0.0061, 0.059, 0.46], "600 K": [0.00025, 0.0025, 0.025, 0.22], "900 K": [0.00015, 0.0015, 0.015, 0.14]}, "third": {"300 K": [0.0002, 0.002, 0.019, 0.13], "600 K": [6.9e-05, 0.00069, 0.0067, 0.056], "900 K": [4e-05, 0.0004, 0.004, 0.035]}}, "fermi_level_above_the_conduction_band_bottom_eV": {"300 K": [-0.18, -0.12, -0.06, 0.0], "600 K": [-0.42, -0.3, -0.18, -0.06], "900 K": [-0.66, -0.48, -0.3, -0.12]}, "conductivity_mass_in_electron_masses": {"300 K": [27, 27, 28, 33], "600 K": [58, 58, 59, 65], "900 K": [90, 90, 91, 100]}, "seebeck_mass_in_electron_masses": {"300 K": [7.8, 7.8, 7.8, 7.0], "600 K": [4.9, 4.9, 4.9, 4.3], "900 K": [3.5, 3.5, 3.5, 3.1]}, "highest_power_factor_over_relaxation_time_1e10_W_per_m_K2_s": {"300 K": 2.4, "600 K": 1.5, "900 K": 1.1}, "doping_at_that_power_factor_per_cm3": {"300 K": 7e+20, "600 K": 9e+20, "900 K": 9e+20}, "seebeck_coefficient_at_that_power_factor_microvolt_per_K": {"300 K": -198, "600 K": -202, "900 K": -206}, "gap_of_these_bands_eV": 7.01}, "structure": {"cell": {"a": 5.526, "b": 7.082, "c": 9.167, "alpha": 87.46, "beta": 74.67, "gamma": 79.64}, "sites": [["Nb", "2i", 0.1698, 0.3587, 0.2123], ["Sb", "2i", 0.4712, 0.2316, 0.6876], ["F", "2i", -0.0309, 0.8172, 0.8606], ["F", "2i", 0.0438, 0.3345, 0.4171], ["F", "2i", 0.2099, 0.4644, 0.7411], ["F", "2i", 0.2018, 0.5356, 0.0567], ["F", "2i", 0.2139, 0.0955, 0.6862], ["F", "2i", 0.258, 0.975, 0.3566], ["F", "2i", 0.2931, 0.5946, 0.3039], ["F", "2i", 0.4352, 0.197, 0.8955], ["F", "2i", 0.4837, 0.7017, 0.5154], ["F", "2i", 0.501, 0.2432, 0.1794]], "relaxed_in": "r²SCAN+rVV10", "starting_structure": "a measured one from the Crystallography Open Database"}, "ground_state": {"method": "r²SCAN+rVV10", "program": "dft", "energy_above_hull_meV_per_atom": 0, "magnetic_order": "none"}, "notes_on_the_results": {"notes": ["The electrons are so heavy that they may hop rather than move in bands, which the calculation assumes.", "The bands are r²SCAN's, corrected by a fit to HSE06's own levels at 37 k-points. Near the edges the fit misses a point that is left out of it by about 4 meV, on average.", "The bands have a gap of 7.01 eV, against a gap of 5.45 eV in r²SCAN with spin–orbit coupling.", "Within 0.3 eV of their bottom, the conduction bands have minima at Γ (one valley) and at the zone-boundary point k = (0, 0, 0.5) (one valley, 0.04 eV higher). Here k is in the reciprocal axes of the conventional cell. Valleys with a barrier of under 15 meV between them count as one. Where two bands cross, the interpolation can make the crossing look like a valley.", "The sums count the calculated bands' states within 1.2 eV of the band edges, with BoltzTraP2's limit on the Fermi function's argument (fd._FD_XMAX) set to 60. For the second set, our script finds the mean squared velocity at each energy in bins of 0.005 meV, on up to eight randomly shifted k-meshes.", "BoltzTraP2 interpolated the bands from 281 k-points that symmetry leaves distinct, and misses further points near the edges by about 1 meV. The crystal's lattice planes lie up to 8.8 Å apart, so each k-point near a band edge was put on a line of 16 across the zone, at right angles to those planes. As a check, the sums were repeated with lines of half as many, and with a Fourier series that is smoother from one line to the next, each time with other random shifts. That changes the given tables of Seebeck coefficients and conductivities by 1% or less, with a coefficient's size taken as at least 86 μV/K and at most 500.", "The remaining notes are on the crystal's structure and ground state.", "The crystal's relaxation moved far from the starting structure.", "Its volume ends 10% smaller than in the measured structure from which it began. The calculation leaves out thermal and zero-point expansion."]}, "run_times": {"this_property": ["r²SCAN single point (24 atoms, 32 k-points): 12 s on 4 vCPUs (AMD EPYC).", "r²SCAN single point (24 atoms, 140 k-points): 16 s on 16 vCPUs (AMD EPYC).", "r²SCAN single point with band energies, 2 runs (24 atoms, 32 k-points): 7 s (bands at 7 k-points) and 14 s (bands at 130 k-points) on 16 vCPUs (AMD EPYC).", "r²SCAN+SOC single point with band energies, 4 runs (24 atoms, 32 k-points): from 22 s (bands at 7 k-points) to 67 s (bands at 71 k-points) on 16 vCPUs (AMD EPYC), summing to 2.5 min.", "Gaussian-process model of a hybrid's correction to the bands, 3 runs: 2 s each on 4 vCPUs (AMD EPYC), summing to 6 s.", "HSE06+SOC single point with band energies, 3 runs (24 atoms, 12 k-points, light settings): from 72 s (bands at 9 k-points) to 1.7 min (bands at 12 k-points) on 32 vCPUs (AMD EPYC), summing to 4.1 min.", "r²SCAN+SOC single point with band energies, 3 runs (24 atoms, 32 k-points, bands at 72 k-points): 75 s to 1.7 min each on 16 vCPUs (Intel Xeon), summing to 4.3 min.", "BoltzTraP2, band interpolation and Boltzmann transport, 3 runs (24 atoms, 33 bands): from 43 s to 58 s (both of those: 281 irreducible k-points) on 4 vCPUs (AMD EPYC), summing to 2.5 min.", "BoltzTraP2, band interpolation and search for valleys (24 atoms, 33 bands, 71 irreducible k-points): 3 s on 4 vCPUs (AMD EPYC).", "Together these used 4.4 vCPU-hours."]}}